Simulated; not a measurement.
{"formula": "Ba3Er4O9", "space_group": "R32", "property": "band gap", "method": {"name": "HSE06, without phonons or spin–orbit coupling", "program": "our DFT code"}, "notes": ["Real 4f levels can lie within the gap, and absorb light below it.", "The remaining notes are on the crystal's structure and ground state.", "A measured crystal that otherwise matches it is reported with a distortion to a lower symmetry, which the calculated one lacks.", "Er is calculated as trivalent, with its 4f electrons held in the core, so their moment and levels are left out. Its PAW file is pslibrary's, regenerated with an added f projector that was set by agreement with VASP."], "values": {"band_gap_eV": 4.76, "gap_type": "direct", "valence_top_at": "Γ", "conduction_bottom_at": "Γ", "least_direct_gap_eV": 4.76}, "structure": {"cell": {"a": 6.041, "c": 25.128}, "sites": [["Ba", "3a", 0, 0, 0], ["Ba", "6c", 0, 0, 0.4177], ["Er", "6c", 0, 0, 0.1569], ["Er", "6c", 0, 0, 0.2819], ["O", "9d", 0.5569, 0, 0], ["O", "18f", 0.0132, 0.4536, 0.4438]], "relaxed_in": "r²SCAN", "starting_structure": "a measured one from the Crystallography Open Database"}, "ground_state": {"method": "r²SCAN", "program": "our DFT code", "energy_above_hull_meV_per_atom": 11, "band_gap_eV": 3.86, "magnetic_order_without_4f_moments": "none"}, "notes_on_the_results": {"notes": ["The remaining notes are on the crystal's structure and ground state.", "The crystal's relaxation began in space group R3 with 16 atoms in the primitive cell, and ended within 0.03 Å of the higher symmetry of space group R32."], "on_the_method": {"known_error": "In our tests on crystals other than halides to which it gave 4 to 6 eV, HSE06 missed 14 measured band gaps by 0.4 eV on average, nearly always too narrow, and 28 edges of absorption by as much, either way."}}, "run_times": {"this_property": ["Our DFT code, HSE06 single point with band energies (16 atoms, 25 k-points, bands at 7 k-points): 3.0 min on 16 vCPUs (AMD EPYC)."]}}